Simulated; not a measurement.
{"material": "amorphous B₂Si₂O₇ on 4H-SiC", "family": "amorphous insulators on GaN and silicon carbide", "design": {"channel": "4H-SiC", "host": "B", "guest": "Si", "share": 0.5, "nitrogen": 0}, "what": "one periodic stack of amorphous B₂Si₂O₇ and 4H-SiC(0001), with two interfaces", "formula": "B20C120H24O82Si140", "method": "Quenched from the melt with the learned potential PET-MAD, and partly relaxed in r²SCAN with the channel's inner planes held. The barriers use this stack's line-up, HSE06 edges for the channel, and dielectric-dependent PBE0 edges for the vibrating glass. The channel is two mirrored halves, whose backs are capped with hydrogen and face each other across a gap.", "check_against_measurements": {"summary": "Barriers for holes were compared with 18 photoemission values from three groups, mostly of simple oxides on GaN. A change of insulator within one group's values was 0.63 eV off, against 1.03 eV for predicting no change, but among the metal oxides alone it was hardly better than predicting no change. Barriers for electrons failed the same check (1.6 eV off, no better than no change), and oxynitrides, the interface's own dipole and the other properties are unchecked.", "properties": {"barrier for holes": {"bar": "missed, with an error in a change of 0.63 eV, where 0.5 was allowed and predicting no change gives 1.03", "least_change_taken_as_resolved": "0.65 eV"}}, "failed": {"barrier for electrons": "an error in a change of 1.63 eV, against a bar of 0.50 and 1.60 for predicting no change"}}, "known_limit": "Against 12 measured cases on GaN and SiC, ten of this method's conduction edges were within about 0.8 eV, as often high as low. MgO's was about 3 eV too low, and that of an oxide of Al and Ti 1.5 eV too high. So a change in the barrier for electrons between insulators was no better than predicting none.", "caveats": ["By our own rule, a cell is partly crystallised if its cations' strongest Bragg peak is over half a perfect crystal's. Glassy ones have 0.15 to 0.4 of it, and some lie between.", "The hybrid's gaps of these glasses can miss those of real films by about 2 eV either way. Silica's is 9.9 eV against a measured 8.9 (Afanas'ev and Stesmans, 2000), and MgO's barriers on GaN are 2.3 eV for holes and 0.1 for electrons, against a measured 1.2 and 2.8 (Supardan and colleagues, 2019)."], "against_photoemission": "This very pair wasn't compared. In the check's SiO₂ on 4H-SiC, the insulator's conduction edge over the channel's valence edge is 0.13 eV above one group's measured value, and the barrier for holes is 0.88 eV above one group's measured value. This design may miss by another amount.", "quench_ps": 13.8, "partly_crystallised": false, "strongest_bragg_peak_of_the_cations": 0.197, "barriers_ev": {"electrons": 3.987, "holes": 3.302}, "r2scan_gap_at_one_k_point_ev": 1.66, "largest_force_left_ev_angstrom": 0.061, "structure_from_learned_potential": {"lattice_angstrom": [[9.228, 5.328, 0.0], [-9.228, 5.328, 0.0], [0.0, 0.0, 45.076]], "sites_fractional": [["Si", 0.9994, 0.5021, 0.6006], ["Si", 0.1678, 0.8395, 0.6104], ["Si", 0.0023, 0.0106, 0.6096], ["Si", 0.1682, 0.3325, 0.607], ["Si", 0.3382, 0.6657, 0.6083], ["Si", 0.3366, 0.1696, 0.6081], ["Si", 0.5048, 0.4998, 0.607], ["Si", 0.6607, 0.8314, 0.6077], ["Si", 0.505, 0.0043, 0.608], ["Si", 0.6673, 0.3345, 0.6057], ["Si", 0.8251, 0.6683, 0.6095], ["Si", 0.8294, 0.1668, 0.6073], ["C", 0.1689, 0.6698, 0.5961], ["C", 0.335, 0.0009, 0.595], ["C", 0.1689, 0.1678, 0.5934], ["C", 0.3338, 0.4987, 0.594], ["C", 0.4976, 0.8347, 0.5934], ["C", 0.5009, 0.3323, 0.5927], ["C", 0.6657, 0.6696, 0.5926], ["C", 0.8319, 0.0007, 0.5949], ["C", 0.6677, 0.1685, 0.5924], ["C", 0.8344, 0.5052, 0.5936], ["C", 0.9986, 0.8373, 0.597], ["C", 0.9992, 0.3339, 0.5941], ["Si", 0.1679, 0.6683, 0.552], ["Si", 0.3336, 0.0003, 0.5527], ["Si", 0.1674, 0.1665, 0.552], ["Si", 0.3341, 0.4998, 0.5522], ["Si", 0.4997, 0.8335, 0.552], ["Si", 0.4995, 0.3326, 0.5516], ["Si", 0.6667, 0.6676, 0.5518], ["Si", 0.8328, 0.9994, 0.5525], ["Si", 0.6662, 0.1662, 0.5514], ["Si", 0.833, 0.5012, 0.5512], ["Si", 0.9996, 0.8348, 0.5534], ["Si", 0.9995, 0.3327, 0.5513], ["C", 0.1667, 0.5, 0.5383], ["C", 0.3333, 0.8333, 0.5383], ["C", 0.1667, 1.0, 0.5383], ["C", 0.3333, 0.3333, 0.5383], ["C", 0.5, 0.6667, 0.5383], ["C", 0.5, 0.1667, 0.5383], ["C", 0.6667, 0.5, 0.5383], ["C", 0.8333, 0.8333, 0.5383], ["C", 0.6667, 1.0, 0.5383], ["C", 0.8333, 0.3333, 0.5383], ["C", 0.0, 0.6667, 0.5383], ["C", 0.0, 0.1667, 0.5383], ["Si", 0.1667, 0.5, 0.4962], ["Si", 0.3333, 0.8333, 0.4962], ["Si", 0.1667, 1.0, 0.4962], ["Si", 0.3333, 0.3333, 0.4962], ["Si", 0.5, 0.6667, 0.4962], ["Si", 0.5, 0.1667, 0.4962], ["Si", 0.6667, 0.5, 0.4962], ["Si", 0.8333, 0.8333, 0.4962], ["Si", 0.6667, 1.0, 0.4962], ["Si", 0.8333, 0.3333, 0.4962], ["Si", 0.0, 0.6667, 0.4962], ["Si", 0.0, 0.1667, 0.4962], ["C", 0.1667, 0.6667, 0.4823], ["C", 0.3333, 0.0, 0.4823], ["C", 0.1667, 0.1667, 0.4823], ["C", 0.3333, 0.5, 0.4823], ["C", 0.5, 0.8333, 0.4823], ["C", 0.5, 0.3333, 0.4823], ["C", 0.6667, 0.6667, 0.4823], ["C", 0.8333, 0.0, 0.4823], ["C", 0.6667, 0.1667, 0.4823], ["C", 0.8333, 0.5, 0.4823], ["C", 0.0, 0.8333, 0.4823], ["C", 0.0, 0.3333, 0.4823], ["Si", 0.1667, 0.6667, 0.4404], ["Si", 0.3333, 0.0, 0.4404], ["Si", 0.1667, 0.1667, 0.4404], ["Si", 0.3333, 0.5, 0.4404], ["Si", 0.5, 0.8333, 0.4404], ["Si", 0.5, 0.3333, 0.4404], ["Si", 0.6667, 0.6667, 0.4404], ["Si", 0.8333, 0.0, 0.4404], ["Si", 0.6667, 0.1667, 0.4404], ["Si", 0.8333, 0.5, 0.4404], ["Si", 0.0, 0.8333, 0.4404], ["Si", 0.0, 0.3333, 0.4404], ["C", 1.0, 0.5, 0.4265], ["C", 0.1667, 0.8333, 0.4265], ["C", 0.0, 0.0, 0.4265], ["C", 0.1667, 0.3333, 0.4265], ["C", 0.3333, 0.6667, 0.4265], ["C", 0.3333, 0.1667, 0.4265], ["C", 0.5, 0.5, 0.4265], ["C", 0.6667, 0.8333, 0.4265], ["C", 0.5, 1.0, 0.4265], ["C", 0.6667, 0.3333, 0.4265], ["C", 0.8333, 0.6667, 0.4265], ["C", 0.8333, 0.1667, 0.4265], ["Si", 1.0, 0.5, 0.3845], ["Si", 0.1667, 0.8333, 0.3845], ["Si", 0.0, 0.0, 0.3845], ["Si", 0.1667, 0.3333, 0.3845], ["Si", 0.3333, 0.6667, 0.3845], ["Si", 0.3333, 0.1667, 0.3845], ["Si", 0.5, 0.5, 0.3845], ["Si", 0.6667, 0.8333, 0.3845], ["Si", 0.5, 1.0, 0.3845], ["Si", 0.6667, 0.3333, 0.3845], ["Si", 0.8333, 0.6667, 0.3845], ["Si", 0.8333, 0.1667, 0.3845], ["C", 0.1667, 0.6667, 0.3705], ["C", 0.3333, 0.0, 0.3705], ["C", 0.1667, 0.1667, 0.3705], ["C", 0.3333, 0.5, 0.3705], ["C", 0.5, 0.8333, 0.3705], ["C", 0.5, 0.3333, 0.3705], ["C", 0.6667, 0.6667, 0.3705], ["C", 0.8333, 0.0, 0.3705], ["C", 0.6667, 0.1667, 0.3705], ["C", 0.8333, 0.5, 0.3705], ["C", 0.0, 0.8333, 0.3705], ["C", 0.0, 0.3333, 0.3705], ["H", 0.1667, 0.6667, 0.3468], ["H", 0.3333, 0.0, 0.3468], ["H", 0.1667, 0.1667, 0.3468], ["H", 0.3333, 0.5, 0.3468], ["H", 0.5, 0.8333, 0.3468], ["H", 0.5, 0.3333, 0.3468], ["H", 0.6667, 0.6667, 0.3468], ["H", 0.8333, 0.0, 0.3468], ["H", 0.6667, 0.1667, 0.3468], ["H", 0.8333, 0.5, 0.3468], ["H", 0.0, 0.8333, 0.3468], ["H", 0.0, 0.3333, 0.3468], ["Si", 0.9998, 0.4969, 0.0001], ["Si", 0.1629, 0.8338, 0.9997], ["Si", 1.0, 0.9995, 0.0017], ["Si", 0.1696, 0.3351, 0.0032], ["Si", 0.3339, 0.6646, 0.001], ["Si", 0.3329, 0.1677, 0.0004], ["Si", 0.4986, 0.5014, 0.9995], ["Si", 0.669, 0.8472, 0.9981], ["Si", 0.4953, 0.9934, 0.9989], ["Si", 0.6638, 0.3287, 0.9972], ["Si", 0.8341, 0.6688, 0.9997], ["Si", 0.8429, 0.1754, 0.9998], ["C", 0.1661, 0.6675, 0.0128], ["C", 0.3325, 0.9994, 0.0131], ["C", 0.1666, 0.1661, 0.0148], ["C", 0.3361, 0.5013, 0.016], ["C", 0.4992, 0.8326, 0.0141], ["C", 0.502, 0.3354, 0.0129], ["C", 0.6669, 0.6724, 0.0113], ["C", 0.8359, 0.0055, 0.0139], ["C", 0.6665, 0.164, 0.0119], ["C", 0.8306, 0.498, 0.0122], ["C", 0.9988, 0.8322, 0.0155], ["C", 0.0032, 0.3364, 0.0159], ["Si", 0.1664, 0.6668, 0.0555], ["Si", 0.3332, 0.9997, 0.0555], ["Si", 0.1666, 0.1663, 0.0564], ["Si", 0.3342, 0.5005, 0.0568], ["Si", 0.5002, 0.8333, 0.0558], ["Si", 0.5008, 0.334, 0.0554], ["Si", 0.6666, 0.6682, 0.0549], ["Si", 0.8334, 0.0009, 0.0558], ["Si", 0.6665, 0.1662, 0.0549], ["Si", 0.8324, 0.4993, 0.0551], ["Si", 0.9998, 0.8328, 0.0564], ["Si", 0.0003, 0.3338, 0.0568], ["C", 0.1667, 0.5, 0.0697], ["C", 0.3333, 0.8333, 0.0697], ["C", 0.1667, 1.0, 0.0697], ["C", 0.3333, 0.3333, 0.0697], ["C", 0.5, 0.6667, 0.0697], ["C", 0.5, 0.1667, 0.0697], ["C", 0.6667, 0.5, 0.0697], ["C", 0.8333, 0.8333, 0.0697], ["C", 0.6667, 1.0, 0.0697], ["C", 0.8333, 0.3333, 0.0697], ["C", 0.0, 0.6667, 0.0697], ["C", 0.0, 0.1667, 0.0697], ["Si", 0.1667, 0.5, 0.1117], ["Si", 0.3333, 0.8333, 0.1117], ["Si", 0.1667, 1.0, 0.1117], ["Si", 0.3333, 0.3333, 0.1117], ["Si", 0.5, 0.6667, 0.1117], ["Si", 0.5, 0.1667, 0.1117], ["Si", 0.6667, 0.5, 0.1117], ["Si", 0.8333, 0.8333, 0.1117], ["Si", 0.6667, 1.0, 0.1117], ["Si", 0.8333, 0.3333, 0.1117], ["Si", 0.0, 0.6667, 0.1117], ["Si", 0.0, 0.1667, 0.1117], ["C", 0.1667, 0.6667, 0.1257], ["C", 0.3333, 0.0, 0.1257], ["C", 0.1667, 0.1667, 0.1257], ["C", 0.3333, 0.5, 0.1257], ["C", 0.5, 0.8333, 0.1257], ["C", 0.5, 0.3333, 0.1257], ["C", 0.6667, 0.6667, 0.1257], ["C", 0.8333, 0.0, 0.1257], ["C", 0.6667, 0.1667, 0.1257], ["C", 0.8333, 0.5, 0.1257], ["C", 0.0, 0.8333, 0.1257], ["C", 0.0, 0.3333, 0.1257], ["Si", 0.1667, 0.6667, 0.1676], ["Si", 0.3333, 0.0, 0.1676], ["Si", 0.1667, 0.1667, 0.1676], ["Si", 0.3333, 0.5, 0.1676], ["Si", 0.5, 0.8333, 0.1676], ["Si", 0.5, 0.3333, 0.1676], ["Si", 0.6667, 0.6667, 0.1676], ["Si", 0.8333, 0.0, 0.1676], ["Si", 0.6667, 0.1667, 0.1676], ["Si", 0.8333, 0.5, 0.1676], ["Si", 0.0, 0.8333, 0.1676], ["Si", 0.0, 0.3333, 0.1676], ["C", 1.0, 0.5, 0.1814], ["C", 0.1667, 0.8333, 0.1814], ["C", 0.0, 0.0, 0.1814], ["C", 0.1667, 0.3333, 0.1814], ["C", 0.3333, 0.6667, 0.1814], ["C", 0.3333, 0.1667, 0.1814], ["C", 0.5, 0.5, 0.1814], ["C", 0.6667, 0.8333, 0.1814], ["C", 0.5, 1.0, 0.1814], ["C", 0.6667, 0.3333, 0.1814], ["C", 0.8333, 0.6667, 0.1814], ["C", 0.8333, 0.1667, 0.1814], ["Si", 1.0, 0.5, 0.2234], ["Si", 0.1667, 0.8333, 0.2234], ["Si", 0.0, 0.0, 0.2234], ["Si", 0.1667, 0.3333, 0.2234], ["Si", 0.3333, 0.6667, 0.2234], ["Si", 0.3333, 0.1667, 0.2234], ["Si", 0.5, 0.5, 0.2234], ["Si", 0.6667, 0.8333, 0.2234], ["Si", 0.5, 1.0, 0.2234], ["Si", 0.6667, 0.3333, 0.2234], ["Si", 0.8333, 0.6667, 0.2234], ["Si", 0.8333, 0.1667, 0.2234], ["C", 0.1667, 0.6667, 0.2374], ["C", 0.3333, 0.0, 0.2374], ["C", 0.1667, 0.1667, 0.2374], ["C", 0.3333, 0.5, 0.2374], ["C", 0.5, 0.8333, 0.2374], ["C", 0.5, 0.3333, 0.2374], ["C", 0.6667, 0.6667, 0.2374], ["C", 0.8333, 0.0, 0.2374], ["C", 0.6667, 0.1667, 0.2374], ["C", 0.8333, 0.5, 0.2374], ["C", 0.0, 0.8333, 0.2374], ["C", 0.0, 0.3333, 0.2374], ["H", 0.1667, 0.6667, 0.2612], ["H", 0.3333, 0.0, 0.2612], ["H", 0.1667, 0.1667, 0.2612], ["H", 0.3333, 0.5, 0.2612], ["H", 0.5, 0.8333, 0.2612], ["H", 0.5, 0.3333, 0.2612], ["H", 0.6667, 0.6667, 0.2612], ["H", 0.8333, 0.0, 0.2612], ["H", 0.6667, 0.1667, 0.2612], ["H", 0.8333, 0.5, 0.2612], ["H", 0.0, 0.8333, 0.2612], ["H", 0.0, 0.3333, 0.2612], ["O", 0.0265, 0.0988, 0.8358], ["O", 0.0238, 0.7874, 0.6873], ["Si", 0.3893, 0.3267, 0.8177], ["O", 0.1274, 0.7023, 0.8593], ["O", 0.0929, 0.5046, 0.7568], ["Si", 0.5425, 0.1059, 0.7516], ["B", 0.0609, 0.3932, 0.7754], ["O", 0.1565, 0.5852, 0.8989], ["O", 0.7189, 0.4956, 0.7535], ["O", 0.4296, 0.0235, 0.7781], ["Si", 0.9936, 0.8379, 0.9512], ["O", 0.5055, 0.225, 0.7391], ["O", 0.5641, 0.7032, 0.8704], ["O", 0.6742, 0.3677, 0.9034], ["Si", 0.5481, 0.3771, 0.7549], ["Si", 0.0795, 0.014, 0.8993], ["B", 0.5133, 0.7836, 0.8849], ["B", 0.6585, 0.3314, 0.6706], ["O", 0.8788, 0.2098, 0.964], ["O", 0.8244, 0.1679, 0.6436], ["O", 0.352, 0.66, 0.6441], ["O", 0.6772, 0.8963, 0.9629], ["O", 0.7067, 0.1959, 0.7634], ["O", 0.2089, 0.1262, 0.9201], ["O", 0.6475, 0.7476, 0.7546], ["O", 0.28, 0.4771, 0.9176], ["B", 0.0656, 0.6172, 0.8834], ["O", 0.5155, 0.9809, 0.7284], ["Si", 0.7679, 0.4716, 0.876], ["O", 0.2887, 0.5994, 0.8357], ["O", 0.0782, 0.2091, 0.6893], ["O", 0.5404, 0.6287, 0.6844], ["Si", 0.4941, 0.7263, 0.6663], ["O", 0.2326, 0.0198, 0.6853], ["B", 0.9825, 0.1227, 0.7659], ["O", 0.6349, 0.8222, 0.6434], ["O", 0.9265, 0.5666, 0.8906], ["O", 0.5374, 0.0234, 0.6438], ["O", 0.4475, 0.8048, 0.6915], ["O", 0.0177, 0.3519, 0.9221], ["O", 0.7741, 0.6653, 0.6972], ["B", 0.0971, 0.6323, 0.763], ["O", 0.1867, 0.351, 0.9672], ["Si", 0.9852, 0.1764, 0.8623], ["B", 0.3273, 0.1481, 0.9353], ["B", 0.3643, 0.472, 0.7402], ["O", 0.3175, 0.8564, 0.8224], ["O", 0.5858, 0.6536, 0.812], ["O", 0.983, 0.0895, 0.892], ["O", 0.0577, 0.4116, 0.8059], ["Si", 0.8183, 0.8604, 0.7519], ["O", 0.745, 0.1946, 0.8144], ["O", 0.4726, 0.4964, 0.9628], ["Si", 0.5884, 0.6006, 0.8469], ["Si", 0.6136, 0.2388, 0.9277], ["O", 0.3795, 0.5625, 0.7636], ["O", 0.8363, 0.1802, 0.8602], ["O", 0.8262, 0.418, 0.7895], ["B", 0.1464, 0.4677, 0.9123], ["O", 0.9906, 0.8583, 0.9161], ["O", 0.7933, 0.6494, 0.6443], ["O", 0.4858, 0.8131, 0.7878], ["O", 0.074, 0.0754, 0.7766], ["B", 0.3007, 0.1547, 0.6733], ["Si", 0.6532, 0.5755, 0.6707], ["B", 0.7845, 0.2491, 0.8424], ["Si", 0.1838, 0.4304, 0.8283], ["O", 0.467, 0.4297, 0.8462], ["O", 0.3344, 0.642, 0.9649], ["O", 0.6554, 0.314, 0.9609], ["O", 0.1387, 0.9804, 0.8692], ["O", 0.9182, 0.8724, 0.7238], ["O", 0.6733, 0.2273, 0.685], ["O", 0.441, 0.1533, 0.9212], ["Si", 0.1448, 0.0412, 0.8363], ["O", 0.1765, 0.8469, 0.646], ["O", 0.6203, 0.4169, 0.6837], ["O", 0.5593, 0.8378, 0.913], ["O", 0.8473, 0.025, 0.7561], ["O", 0.8531, 0.69, 0.9633], ["O", 0.684, 0.9998, 0.6909], ["B", 0.2173, 0.2966, 0.7013], ["O", 0.5238, 0.4976, 0.6416], ["O", 0.2668, 0.3669, 0.809], ["O", 0.3098, 0.1626, 0.8293], ["O", 0.9966, 0.4709, 0.9641], ["B", 0.0184, 0.9372, 0.7888], ["O", 0.7681, 0.3622, 0.8509], ["Si", 0.3618, 0.8584, 0.7884], ["O", 0.3213, 0.2706, 0.6898], ["B", 0.0726, 0.1879, 0.6595], ["O", 0.1454, 0.3135, 0.6426], ["O", 0.3432, 0.1757, 0.6438], ["O", 0.6642, 0.1163, 0.9243], ["B", 0.55, 0.9269, 0.705], ["O", 0.4796, 0.9646, 0.9628], ["O", 0.4181, 0.8168, 0.872], ["B", 0.1436, 0.8857, 0.6733], ["Si", 0.2885, 0.7426, 0.8482], ["O", 0.0279, 0.2649, 0.7635], ["O", 0.9962, 0.9803, 0.9657], ["O", 0.223, 0.7568, 0.768], ["B", 0.9654, 0.3418, 0.9502], ["O", 0.9692, 0.6324, 0.7615], ["O", 0.3317, 0.1711, 0.965], ["O", 0.0145, 0.052, 0.6456], ["O", 0.2445, 0.4019, 0.7218], ["B", 0.8378, 0.5143, 0.768], ["Si", 0.3245, 0.4928, 0.952], ["B", 0.7571, 0.2705, 0.7893], ["O", 0.8892, 0.8258, 0.7806], ["B", 0.9054, 0.7742, 0.7027], ["O", 0.7241, 0.5841, 0.8604], ["Si", 0.6832, 0.1053, 0.6654], ["Si", 0.5958, 0.954, 0.9396], ["O", 0.493, 0.3502, 0.7896], ["Si", 0.5255, 0.6891, 0.7807], ["O", 0.1384, 0.8353, 0.9634], ["O", 0.4725, 0.4441, 0.7355], ["O", 0.0907, 0.9168, 0.8114], ["O", 0.1155, 0.3464, 0.8596], ["O", 0.6902, 0.3416, 0.6406]]}, "structure_after_r2scan": {"lattice_angstrom": [[9.228, 5.328, 0.0], [-9.228, 5.328, 0.0], [0.0, 0.0, 45.076]], "sites_fractional": [["Si", 0.9983, 0.5008, 0.6007], ["Si", 0.1661, 0.8365, 0.6099], ["Si", 0.0008, 0.0089, 0.6096], ["Si", 0.1674, 0.3318, 0.6073], ["Si", 0.3356, 0.6647, 0.6082], ["Si", 0.3347, 0.1675, 0.6082], ["Si", 0.5048, 0.4989, 0.6069], ["Si", 0.6583, 0.8287, 0.6082], ["Si", 0.5038, 0.004, 0.6082], ["Si", 0.6654, 0.3342, 0.606], ["Si", 0.8259, 0.6681, 0.6088], ["Si", 0.828, 0.1664, 0.6078], ["C", 0.1675, 0.6684, 0.5954], ["C", 0.3337, 0.9996, 0.595], ["C", 0.1678, 0.167, 0.5935], ["C", 0.3333, 0.4981, 0.5942], ["C", 0.4967, 0.8344, 0.5937], ["C", 0.4987, 0.3307, 0.5928], ["C", 0.6651, 0.6691, 0.5925], ["C", 0.8299, 0.9994, 0.5954], ["C", 0.6668, 0.1687, 0.5927], ["C", 0.8333, 0.5037, 0.5935], ["C", 0.9986, 0.8369, 0.5966], ["C", 0.9985, 0.3328, 0.5942], ["Si", 0.1675, 0.6678, 0.5519], ["Si", 0.3335, 0.0001, 0.5528], ["Si", 0.1675, 0.1665, 0.5522], ["Si", 0.334, 0.4994, 0.5523], ["Si", 0.4996, 0.8334, 0.5522], ["Si", 0.4991, 0.3321, 0.5518], ["Si", 0.6665, 0.6677, 0.5518], ["Si", 0.8321, 0.9989, 0.5528], ["Si", 0.666, 0.1662, 0.5517], ["Si", 0.8329, 0.5008, 0.5513], ["Si", 0.9996, 0.8349, 0.5533], ["Si", 0.9994, 0.3325, 0.5514], ["C", 0.1667, 0.5, 0.5383], ["C", 0.3333, 0.8333, 0.5383], ["C", 0.1667, 1.0, 0.5383], ["C", 0.3333, 0.3333, 0.5383], ["C", 0.5, 0.6667, 0.5383], ["C", 0.5, 0.1667, 0.5383], ["C", 0.6667, 0.5, 0.5383], ["C", 0.8333, 0.8333, 0.5383], ["C", 0.6667, 1.0, 0.5383], ["C", 0.8333, 0.3333, 0.5383], ["C", 0.0, 0.6667, 0.5383], ["C", 0.0, 0.1667, 0.5383], ["Si", 0.1667, 0.5, 0.4962], ["Si", 0.3333, 0.8333, 0.4962], ["Si", 0.1667, 1.0, 0.4962], ["Si", 0.3333, 0.3333, 0.4962], ["Si", 0.5, 0.6667, 0.4962], ["Si", 0.5, 0.1667, 0.4962], ["Si", 0.6667, 0.5, 0.4962], ["Si", 0.8333, 0.8333, 0.4962], ["Si", 0.6667, 1.0, 0.4962], ["Si", 0.8333, 0.3333, 0.4962], ["Si", 0.0, 0.6667, 0.4962], ["Si", 0.0, 0.1667, 0.4962], ["C", 0.1667, 0.6667, 0.4823], ["C", 0.3333, 0.0, 0.4823], ["C", 0.1667, 0.1667, 0.4823], ["C", 0.3333, 0.5, 0.4823], ["C", 0.5, 0.8333, 0.4823], ["C", 0.5, 0.3333, 0.4823], ["C", 0.6667, 0.6667, 0.4823], ["C", 0.8333, 0.0, 0.4823], ["C", 0.6667, 0.1667, 0.4823], ["C", 0.8333, 0.5, 0.4823], ["C", 0.0, 0.8333, 0.4823], ["C", 0.0, 0.3333, 0.4823], ["Si", 0.1667, 0.6667, 0.4404], ["Si", 0.3333, 0.0, 0.4404], ["Si", 0.1667, 0.1667, 0.4404], ["Si", 0.3333, 0.5, 0.4404], ["Si", 0.5, 0.8333, 0.4404], ["Si", 0.5, 0.3333, 0.4404], ["Si", 0.6667, 0.6667, 0.4404], ["Si", 0.8333, 0.0, 0.4404], ["Si", 0.6667, 0.1667, 0.4404], ["Si", 0.8333, 0.5, 0.4404], ["Si", 0.0, 0.8333, 0.4404], ["Si", 0.0, 0.3333, 0.4404], ["C", 1.0, 0.5, 0.4265], ["C", 0.1667, 0.8333, 0.4265], ["C", 0.0, 0.0, 0.4265], ["C", 0.1667, 0.3333, 0.4265], ["C", 0.3333, 0.6667, 0.4265], ["C", 0.3333, 0.1667, 0.4265], ["C", 0.5, 0.5, 0.4265], ["C", 0.6667, 0.8333, 0.4265], ["C", 0.5, 1.0, 0.4265], ["C", 0.6667, 0.3333, 0.4265], ["C", 0.8333, 0.6667, 0.4265], ["C", 0.8333, 0.1667, 0.4265], ["Si", 1.0, 0.5, 0.3845], ["Si", 0.1667, 0.8333, 0.3845], ["Si", 0.0, 0.0, 0.3845], ["Si", 0.1667, 0.3333, 0.3845], ["Si", 0.3333, 0.6667, 0.3845], ["Si", 0.3333, 0.1667, 0.3845], ["Si", 0.5, 0.5, 0.3845], ["Si", 0.6667, 0.8333, 0.3845], ["Si", 0.5, 1.0, 0.3845], ["Si", 0.6667, 0.3333, 0.3845], ["Si", 0.8333, 0.6667, 0.3845], ["Si", 0.8333, 0.1667, 0.3845], ["C", 0.1667, 0.6667, 0.3705], ["C", 0.3333, 0.0, 0.3705], ["C", 0.1667, 0.1667, 0.3705], ["C", 0.3333, 0.5, 0.3705], ["C", 0.5, 0.8333, 0.3705], ["C", 0.5, 0.3333, 0.3705], ["C", 0.6667, 0.6667, 0.3705], ["C", 0.8333, 0.0, 0.3705], ["C", 0.6667, 0.1667, 0.3705], ["C", 0.8333, 0.5, 0.3705], ["C", 0.0, 0.8333, 0.3705], ["C", 0.0, 0.3333, 0.3705], ["H", 0.1667, 0.6667, 0.3468], ["H", 0.3333, 0.0, 0.3468], ["H", 0.1667, 0.1667, 0.3468], ["H", 0.3333, 0.5, 0.3468], ["H", 0.5, 0.8333, 0.3468], ["H", 0.5, 0.3333, 0.3468], ["H", 0.6667, 0.6667, 0.3468], ["H", 0.8333, 0.0, 0.3468], ["H", 0.6667, 0.1667, 0.3468], ["H", 0.8333, 0.5, 0.3468], ["H", 0.0, 0.8333, 0.3468], ["H", 0.0, 0.3333, 0.3468], ["Si", 0.9994, 0.4945, 0.0001], ["Si", 0.1631, 0.8317, 0.0002], ["Si", 0.9991, 0.9968, 0.0017], ["Si", 0.1694, 0.333, 0.0034], ["Si", 0.3339, 0.6628, 0.0011], ["Si", 0.3328, 0.1657, 0.0007], ["Si", 0.4987, 0.4993, 1.0], ["Si", 0.6689, 0.8442, 0.9987], ["Si", 0.4953, 0.9913, 0.9992], ["Si", 0.6635, 0.3262, 0.9977], ["Si", 0.8334, 0.6658, 0.0002], ["Si", 0.8422, 0.1725, 0.0002], ["C", 0.166, 0.6653, 0.0128], ["C", 0.3326, 0.9978, 0.0133], ["C", 0.1662, 0.1639, 0.0147], ["C", 0.3359, 0.4996, 0.0162], ["C", 0.4988, 0.8305, 0.0144], ["C", 0.5018, 0.3334, 0.0132], ["C", 0.6667, 0.6701, 0.0117], ["C", 0.8359, 0.0033, 0.0142], ["C", 0.6662, 0.162, 0.0122], ["C", 0.8306, 0.4956, 0.0123], ["C", 0.9985, 0.8302, 0.0157], ["C", 0.0031, 0.3344, 0.016], ["Si", 0.1663, 0.6663, 0.0554], ["Si", 0.3332, 0.9993, 0.0555], ["Si", 0.1664, 0.1658, 0.0563], ["Si", 0.3342, 0.5003, 0.0568], ["Si", 0.5, 0.8327, 0.0559], ["Si", 0.5007, 0.3336, 0.0554], ["Si", 0.6664, 0.6677, 0.055], ["Si", 0.8336, 0.0007, 0.0559], ["Si", 0.6664, 0.1656, 0.055], ["Si", 0.8324, 0.4988, 0.0551], ["Si", 0.9997, 0.8326, 0.0565], ["Si", 0.0003, 0.3335, 0.0567], ["C", 0.1667, 0.5, 0.0697], ["C", 0.3333, 0.8333, 0.0697], ["C", 0.1667, 1.0, 0.0697], ["C", 0.3333, 0.3333, 0.0697], ["C", 0.5, 0.6667, 0.0697], ["C", 0.5, 0.1667, 0.0697], ["C", 0.6667, 0.5, 0.0697], ["C", 0.8333, 0.8333, 0.0697], ["C", 0.6667, 1.0, 0.0697], ["C", 0.8333, 0.3333, 0.0697], ["C", 0.0, 0.6667, 0.0697], ["C", 0.0, 0.1667, 0.0697], ["Si", 0.1667, 0.5, 0.1117], ["Si", 0.3333, 0.8333, 0.1117], ["Si", 0.1667, 1.0, 0.1117], ["Si", 0.3333, 0.3333, 0.1117], ["Si", 0.5, 0.6667, 0.1117], ["Si", 0.5, 0.1667, 0.1117], ["Si", 0.6667, 0.5, 0.1117], ["Si", 0.8333, 0.8333, 0.1117], ["Si", 0.6667, 1.0, 0.1117], ["Si", 0.8333, 0.3333, 0.1117], ["Si", 0.0, 0.6667, 0.1117], ["Si", 0.0, 0.1667, 0.1117], ["C", 0.1667, 0.6667, 0.1257], ["C", 0.3333, 0.0, 0.1257], ["C", 0.1667, 0.1667, 0.1257], ["C", 0.3333, 0.5, 0.1257], ["C", 0.5, 0.8333, 0.1257], ["C", 0.5, 0.3333, 0.1257], ["C", 0.6667, 0.6667, 0.1257], ["C", 0.8333, 0.0, 0.1257], ["C", 0.6667, 0.1667, 0.1257], ["C", 0.8333, 0.5, 0.1257], ["C", 0.0, 0.8333, 0.1257], ["C", 0.0, 0.3333, 0.1257], ["Si", 0.1667, 0.6667, 0.1676], ["Si", 0.3333, 0.0, 0.1676], ["Si", 0.1667, 0.1667, 0.1676], ["Si", 0.3333, 0.5, 0.1676], ["Si", 0.5, 0.8333, 0.1676], ["Si", 0.5, 0.3333, 0.1676], ["Si", 0.6667, 0.6667, 0.1676], ["Si", 0.8333, 0.0, 0.1676], ["Si", 0.6667, 0.1667, 0.1676], ["Si", 0.8333, 0.5, 0.1676], ["Si", 0.0, 0.8333, 0.1676], ["Si", 0.0, 0.3333, 0.1676], ["C", 1.0, 0.5, 0.1814], ["C", 0.1667, 0.8333, 0.1814], ["C", 0.0, 0.0, 0.1814], ["C", 0.1667, 0.3333, 0.1814], ["C", 0.3333, 0.6667, 0.1814], ["C", 0.3333, 0.1667, 0.1814], ["C", 0.5, 0.5, 0.1814], ["C", 0.6667, 0.8333, 0.1814], ["C", 0.5, 1.0, 0.1814], ["C", 0.6667, 0.3333, 0.1814], ["C", 0.8333, 0.6667, 0.1814], ["C", 0.8333, 0.1667, 0.1814], ["Si", 1.0, 0.5, 0.2234], ["Si", 0.1667, 0.8333, 0.2234], ["Si", 0.0, 0.0, 0.2234], ["Si", 0.1667, 0.3333, 0.2234], ["Si", 0.3333, 0.6667, 0.2234], ["Si", 0.3333, 0.1667, 0.2234], ["Si", 0.5, 0.5, 0.2234], ["Si", 0.6667, 0.8333, 0.2234], ["Si", 0.5, 1.0, 0.2234], ["Si", 0.6667, 0.3333, 0.2234], ["Si", 0.8333, 0.6667, 0.2234], ["Si", 0.8333, 0.1667, 0.2234], ["C", 0.1667, 0.6667, 0.2374], ["C", 0.3333, 0.0, 0.2374], ["C", 0.1667, 0.1667, 0.2374], ["C", 0.3333, 0.5, 0.2374], ["C", 0.5, 0.8333, 0.2374], ["C", 0.5, 0.3333, 0.2374], ["C", 0.6667, 0.6667, 0.2374], ["C", 0.8333, 0.0, 0.2374], ["C", 0.6667, 0.1667, 0.2374], ["C", 0.8333, 0.5, 0.2374], ["C", 0.0, 0.8333, 0.2374], ["C", 0.0, 0.3333, 0.2374], ["H", 0.1667, 0.6667, 0.2612], ["H", 0.3333, 0.0, 0.2612], ["H", 0.1667, 0.1667, 0.2612], ["H", 0.3333, 0.5, 0.2612], ["H", 0.5, 0.8333, 0.2612], ["H", 0.5, 0.3333, 0.2612], ["H", 0.6667, 0.6667, 0.2612], ["H", 0.8333, 0.0, 0.2612], ["H", 0.6667, 0.1667, 0.2612], ["H", 0.8333, 0.5, 0.2612], ["H", 0.0, 0.8333, 0.2612], ["H", 0.0, 0.3333, 0.2612], ["O", 0.0328, 0.0862, 0.8371], ["O", 0.0142, 0.7739, 0.6862], ["Si", 0.3943, 0.316, 0.82], ["O", 0.1248, 0.6879, 0.859], ["O", 0.0929, 0.4864, 0.7606], ["Si", 0.5431, 0.0927, 0.7532], ["B", 0.053, 0.3672, 0.7772], ["O", 0.1562, 0.5759, 0.8992], ["O", 0.7264, 0.4879, 0.757], ["O", 0.4284, 0.01, 0.7792], ["Si", 0.9916, 0.8307, 0.9518], ["O", 0.5149, 0.2186, 0.7415], ["O", 0.5666, 0.6918, 0.8725], ["O", 0.6736, 0.3625, 0.9044], ["Si", 0.5551, 0.3688, 0.7577], ["Si", 0.0795, 0.9996, 0.8999], ["B", 0.513, 0.7713, 0.8864], ["B", 0.6679, 0.346, 0.6714], ["O", 0.8794, 0.2051, 0.9645], ["O", 0.8215, 0.1713, 0.6441], ["O", 0.3432, 0.6576, 0.644], ["O", 0.677, 0.8931, 0.9637], ["O", 0.7061, 0.1708, 0.7657], ["O", 0.2064, 0.1119, 0.921], ["O", 0.6488, 0.7233, 0.757], ["O", 0.2829, 0.4717, 0.918], ["B", 0.0644, 0.6061, 0.8835], ["O", 0.512, 0.971, 0.729], ["Si", 0.7688, 0.4612, 0.8768], ["O", 0.2828, 0.5831, 0.8352], ["O", 0.0869, 0.2028, 0.6895], ["O", 0.5174, 0.609, 0.6839], ["Si", 0.4833, 0.7171, 0.6663], ["O", 0.2248, 0.0057, 0.6847], ["B", 0.979, 0.101, 0.7647], ["O", 0.627, 0.8107, 0.6439], ["O", 0.9267, 0.557, 0.8915], ["O", 0.5348, 0.0247, 0.6441], ["O", 0.4457, 0.8025, 0.6913], ["O", 0.0203, 0.3444, 0.9227], ["O", 0.7695, 0.723, 0.6919], ["B", 0.0998, 0.6147, 0.7675], ["O", 0.1879, 0.3499, 0.9675], ["Si", 0.9888, 0.163, 0.8633], ["B", 0.3275, 0.1407, 0.9359], ["B", 0.3677, 0.4583, 0.7423], ["O", 0.3271, 0.847, 0.8242], ["O", 0.583, 0.64, 0.8141], ["O", 0.9824, 0.0741, 0.8928], ["O", 0.0479, 0.3754, 0.808], ["Si", 0.82, 0.8313, 0.755], ["O", 0.7295, 0.1693, 0.8173], ["O", 0.4739, 0.4943, 0.9634], ["Si", 0.5889, 0.5894, 0.8487], ["Si", 0.6138, 0.2334, 0.9285], ["O", 0.3794, 0.5475, 0.7656], ["O", 0.8414, 0.1688, 0.8614], ["O", 0.8204, 0.392, 0.7922], ["B", 0.1481, 0.4596, 0.9125], ["O", 0.9885, 0.8449, 0.9166], ["O", 0.797, 0.6498, 0.6435], ["O", 0.4927, 0.8036, 0.7885], ["O", 0.0731, 0.0614, 0.7773], ["B", 0.2984, 0.1422, 0.6735], ["Si", 0.6556, 0.5893, 0.6695], ["B", 0.7817, 0.2323, 0.8444], ["Si", 0.1828, 0.4118, 0.8294], ["O", 0.4667, 0.4187, 0.8488], ["O", 0.3356, 0.6394, 0.965], ["O", 0.6548, 0.3094, 0.9615], ["O", 0.1426, 0.9662, 0.8705], ["O", 0.9252, 0.815, 0.7314], ["O", 0.6723, 0.2344, 0.6854], ["O", 0.4416, 0.147, 0.9217], ["Si", 0.1526, 0.0304, 0.8378], ["O", 0.1711, 0.8344, 0.6455], ["O", 0.6573, 0.4496, 0.6855], ["O", 0.5614, 0.8328, 0.9139], ["O", 0.8515, 0.9977, 0.7525], ["O", 0.8515, 0.6839, 0.964], ["O", 0.6802, 0.0035, 0.6906], ["B", 0.2244, 0.2861, 0.7024], ["O", 0.5296, 0.4961, 0.6414], ["O", 0.2707, 0.3528, 0.8104], ["O", 0.3183, 0.1529, 0.832], ["O", 0.9958, 0.4656, 0.9642], ["B", 0.0207, 0.9279, 0.7913], ["O", 0.7697, 0.3478, 0.8529], ["Si", 0.3667, 0.8463, 0.79], ["O", 0.3276, 0.2572, 0.6914], ["B", 0.0762, 0.1848, 0.6596], ["O", 0.1447, 0.3111, 0.643], ["O", 0.3383, 0.1685, 0.6441], ["O", 0.6651, 0.1116, 0.925], ["B", 0.5478, 0.9246, 0.7047], ["O", 0.4797, 0.9609, 0.9631], ["O", 0.4108, 0.7945, 0.8738], ["B", 0.1355, 0.8717, 0.6725], ["Si", 0.2866, 0.7263, 0.8489], ["O", 0.0126, 0.2407, 0.7635], ["O", 0.9921, 0.9725, 0.9659], ["O", 0.2278, 0.739, 0.7705], ["B", 0.9666, 0.3365, 0.9506], ["O", 0.9733, 0.617, 0.7691], ["O", 0.3338, 0.1692, 0.9653], ["O", 0.0141, 0.0492, 0.6456], ["O", 0.2481, 0.3861, 0.7239], ["B", 0.8398, 0.4975, 0.7725], ["Si", 0.3265, 0.4905, 0.9523], ["B", 0.7496, 0.2446, 0.7918], ["O", 0.8841, 0.8181, 0.7869], ["B", 0.9027, 0.7709, 0.7026], ["O", 0.7264, 0.5735, 0.8609], ["Si", 0.6795, 0.1105, 0.6657], ["Si", 0.5959, 0.9491, 0.9402], ["O", 0.5002, 0.3407, 0.7922], ["Si", 0.5258, 0.6743, 0.7825], ["O", 0.1377, 0.8318, 0.964], ["O", 0.4783, 0.4334, 0.7379], ["O", 0.103, 0.9105, 0.8121], ["O", 0.1214, 0.3324, 0.8614], ["O", 0.6801, 0.3418, 0.6411]]}, "definitions": "The barrier for holes is the channel's valence edge less the insulator's, and that for electrons is the insulator's conduction edge less the channel's. By our own rule, the glass's valence edge passes over one filled level for every 20 anions, which in oxides usually puts it 0.2 to 0.7 eV under the highest, and with nitrogen can put it further. Its conduction edge passes over up to as many empty levels that are spread over fewer than ten atoms.", "run_times": ["r²SCAN and HSE06 on the channel's crystal (8 atoms): 8 s on 16 vCPUs (Intel Xeon).", "melt, quench and vibrations of the glass with PET-MAD, 6 runs (121 atoms): 1,122 to 1,188 s each on 4 vCPUs (Intel Xeon).", "r²SCAN relaxation of the glass in the DFT code, 6 runs (121 atoms): 136 to 361 s each on 16 vCPUs (AMD EPYC, Intel Xeon).", "levels of the glass in the DFT code, once with HSE06 and twice with dielectric-dependent PBE0, 6 runs (121 atoms): 180 to 384 s each on 16 vCPUs (AMD EPYC, Intel Xeon).", "melt and quench of the insulator on the channel with PET-MAD, 10 runs (290 atoms): 1,179 to 2,809 s each on 16 vCPUs (AMD EPYC).", "r²SCAN relaxation of the stack in the DFT code, 10 runs (386 atoms): 188 to 384 s each on 16 vCPUs (AMD EPYC, Intel Xeon)."]}